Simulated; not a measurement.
{"formula": "CsNa4Ag3F12", "space_group": "Im-3", "property": "relaxed structure and formation energy", "method": {"name": "r²SCAN", "program": "dft", "known_error": "On oxides and halides in our tests, it missed measured formation enthalpies by 0.07 eV per atom and volumes by 1% on average. Its competing phases and elements may have used any of our builds. Put on one zero, their energies agreed within 0.13 meV per atom in nine of ten, but about one magnetic run in fifty ended in another state."}, "notes": ["A learned potential took the relaxation's first steps, and DFT finished it. No distortion of lower symmetry was looked for, except any that an order of spins or orbitals brings, so the crystal may be unstable against one.", "The hull is built from a list of measured and predicted phases of these elements, in the same method. Most of those were relaxed by a learned potential and then loosely by DFT, which in a few left the potential's cell as it was.", "In our tests the cohesive energies of 22 transition metals missed by 0.4 eV per atom on average, and a compound carries its elements' errors in proportion.", "The states at the Fermi level are averaged over about 0.1 eV.", "The formation energy is relative to bcc Cs, bcc Na, fcc Ag and F₂ molecules.", "Our list of phases has no other structure of this formula, so none was compared.", "Without a U, r²SCAN can turn an insulating oxide or halide with moments into a metal.", "r²SCAN can give a metal moments that are too large, or that the real one lacks, and can choose the wrong order."], "caution": "Some of these results are doubtful; see the notes after them.", "structure": {"cell": {"a": 8.345}, "sites": [["Cs", "2a", 0, 0, 0], ["Na", "8c", 0.25, 0.25, 0.25], ["Ag", "6b", 0, 0.5, 0.5], ["F", "24g", 0, 0.1713, 0.3269]], "relaxed_in": "r²SCAN", "before_relaxation": {"source": "a calculated one from the Alexandria database", "space_group": "Im-3", "cell": {"a": 8.548}, "sites": [["Cs", "2a", 0, 0, 0], ["Na", "8c", 0.25, 0.25, 0.25], ["Ag", "6b", 0, 0.5, 0.5], ["F", "24g", 0, 0.1686, 0.3263]]}}, "values": {"formation_energy_eV_per_atom": -2.17, "energy_above_hull_meV_per_atom": 10, "cohesive_energy_eV_per_atom": 3.38, "band_gap_eV": 0.0, "states_at_fermi_level_per_eV_per_atom": 0.76, "unenhanced_sommerfeld_coefficient_mJ_per_K2_per_mol_of_atoms": 1.8, "density_g_per_cm3": 4.44, "volume_Å3_per_atom": 14.53, "magnetic_order": "ferromagnetic", "kind_of_order_is_decided_in_this_method": false, "net_moment_μB_per_formula_unit": 2.0, "dimensions_of_bonding": 3, "is_polar": false, "nearest_neighbours_Å": {"Ag–F": 2.03, "Na–F": 2.28, "Cs–F": 3.08}, "neighbours": {"Cs": "12 F at 3.08 Å [CsF₁₂ icosahedron]", "Na": "6 F at 2.28 Å [NaF₆ octahedron, angles 86 to 94°]", "Ag": "4 F at 2.03 Å [AgF₄ square]", "F": "1 Ag at 2.03 Å, 2 Na at 2.28 Å and 1 Cs at 3.08 Å"}, "shortest_distances_of_other_pairs_Å": {"Cs–Na": 3.61, "Na–Ag": 3.61}, "lowest_mixture_of_other_formulas": [{"formula": "Na2AgF4", "space_group": "P2_1/c", "share_of_atoms": 0.35, "formation_energy_eV_per_atom": -2.275, "structure_is_from": "the Materials Project"}, {"formula": "NaAgF4", "space_group": "I4/mcm", "share_of_atoms": 0.3, "formation_energy_eV_per_atom": -1.89, "structure_is_from": "the Materials Project"}, {"formula": "CsAgF3", "space_group": "I4/mcm", "share_of_atoms": 0.25, "formation_energy_eV_per_atom": -2.085, "structure_is_from": "the Materials Project"}, {"formula": "NaF", "space_group": "Fm-3m", "share_of_atoms": 0.1, "formation_energy_eV_per_atom": -2.951, "structure_is_from": "the Materials Project"}], "energy_above_that_mixture_meV_per_atom": 10}, "notes_on_the_results": {"notes": ["Through its 6 F, Na shares corners with 6 Na (Na–F–Na 132°) and 6 Ag. Through its 4 F, Ag shares corners with 8 Na. That count leaves out Cs.", "The magnetic order is undecided, since the lowest states are too close to rank with confidence.", "Any gap is under 0.05 eV. Its Fermi level lies less than 0.1 eV above a gap of about 1.3 eV, with 2 electrons between them for every 20 atoms, and less than 0.1 eV below a gap of about 0.9 eV, with 1 hole between them for every 20 atoms."]}, "run_times": {"relaxation_and_ground_state": ["The learned potential PET-MAD, first guess at the structure, which DFT may not use (20 atoms): 13 s on 4 vCPUs (Intel Xeon).", "r²SCAN single point, 4 runs (20 atoms): from 10 s (4×4×4 k-mesh, light settings) to 28 s (4×4×4 k-mesh, spin-polarised, light settings) on 4 vCPUs (Intel Xeon), summing to 75 s.", "r²SCAN single point, 6 runs (spin-polarised): from 6 s (40 atoms, 32 k-points, light settings) to 32 s (20 atoms, 8×8×8 k-mesh) on 16 vCPUs, summing to 2.0 min.", "r²SCAN relaxation (20 atoms, 5×5×5 k-mesh, spin-polarised, 4 steps): 18 s on 16 vCPUs (Intel Xeon).", "r²SCAN single point with band energies, 2 runs (20 atoms, 8×8×8 k-mesh, spin-polarised): 22 s (bands at 48 k-points) and 24 s (bands at 59 k-points) on 16 vCPUs (Intel Xeon).", "Together these used 55 vCPU-minutes."]}}